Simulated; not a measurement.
{"material": "GaN with Ca on 6.25% of the cation sites and compensating vacancies on 2.08% of the N sites, stress-free", "series": ["Wurtzites with 3 Ca on cation sites and 1 anion vacancy, in a cell of 48 formula units, stress-free: the host changes", "GaN with 3 X on cation sites and 1 anion vacancy, in a cell of 48 formula units, stress-free: the element X changes", "GaN with 3n Ca on cation sites and n anion vacancies, in a cell of 48 formula units, stress-free: the number n changes"], "method": "Plane-wave PAW DFT in our DFT code, with static nuclei, in a neutral periodic cell of 48 formula units, Ga45Ca3N47. Structures were searched with the learned potential PET-MAD, which also proposed the steps, and relaxed on r²SCAN+rVV10's forces at the k-point (¼, ¼, ¼). Values in r²SCAN, PBEsol and LDA are each relaxed again in that functional, on its own lattice, and HSE06's are single points on the r²SCAN+rVV10 structures. Energies, gaps and charges are taken on four k-points that include Γ, after a search for lower electronic states, which also tries spin in the main method, and in the others if the gap is narrow. A gap is between the last filled and the first empty level there, a defect's included. The smooth cutoff is centred at 570 eV, or 510 eV in HSE06. The cell's size and c/a are free, and it keeps its hexagonal shape. The cations are in one fixed quasi-random arrangement. Coordinations are Hoppe's effective ones, with their weighted bond lengths. The dopants' and vacancies' sites aren't searched again in the reversed state, so it can differ in energy. Uniform reversal is a climbing elastic band on which the columns of atoms along c are held in step. The atoms are otherwise free. A barrier is its top over the starting state. That top wasn't tested for a second unstable direction, so a lower way may lie beside it. The polarisation is half the charge that a reversal moves along c, by Berry phases. Those phases, and the images' and the reversed state's energies, are at (¼, ¼, ¼). The steepest slope is the field along c at which the band's own path would run downhill throughout. Nothing is relaxed in a field, so it only estimates the intrinsic coercive field. Real films switch by nuclei and moving walls, at lower fields. The free path holds no atoms, and its barrier depends on the cell's size. It was searched with PET-MAD, on which its way between the saddles rests. The other methods have only the saddle that is highest in the main one.", "known_errors": ["The checks against measurements give mean differences, for r²SCAN+rVV10 unless another method is named. Our marks were set beforehand. A value's is in brackets, and changes between compositions or stresses have to be within 50% of their size, with 80% going the right way.", "The polarisation, against the remanent one of AlScN, AlBN, AlYN, AlGdN, GaScN and ZnMgO films: 7% off on 15 values (mark 10%); the changes are 37% off; 6 of 6 go the right way. This met our marks.", "The steepest slope of a uniform reversal's energy against its polarisation, in stress-free cells, against alloy films' coercive fields: 4.0 times as large on 9 values (mark 50%). This missed our marks. In clamped AlScN it's 6 times. Films switch by nuclei and moving walls.", "That slope's relative changes, against those of coercive fields: the changes are 39% off; 12 of 14 go the right way. This met our marks.", "Barriers have no measured values. Other dopants weren't checked, nor the effects of vacancies.", "VASP's r²SCAN+rVV10 differs by 1% on 6 barriers (of 228 meV per formula unit on average).", "In undoped crystals, on 24 barriers (of 409 meV per formula unit on average), the differences from the RPA are 3% for r²SCAN+rVV10, 4% for r²SCAN, 8% for PBEsol, 4% for LDA and 2% for HSE06.", "The free path is searched twice, the second time harder, and the lower sound one is kept. ", "Our DFT code warns that the Berry phases' mesh is coarse, but 2×2×4 k-points changed 7 polarisations by 0.2% at most.", "Another quasi-random arrangement of the dopants changed 12 uniform barriers by 4% on average, and 19 meV per formula unit at most."], "starting_state": {"r²SCAN+rVV10": {"a_A": 3.215, "c_A": 5.208, "c_over_a": 1.62, "mean_u": 0.3799, "least_and_most_buckling_of_a_column_A": [0.39, 0.7], "volume_per_cation_site_A3": 23.31, "by_element": {"Ga": {"coordination": 3.9, "bond_A": 1.943, "bader_charge_e": 1.65}, "Ca": {"coordination": 3.6, "bond_A": 2.251, "bader_charge_e": 1.45}, "N": {"coordination": 3.8, "bond_A": 1.947, "bader_charge_e": -1.67}}}, "gap_eV": {"r²SCAN+rVV10": 1.27, "HSE06": 2.01}}, "uniform_reversal": {"by the layered hexagonal structure": {"motion": "Each buckled layer flattens, and buckles the other way.", "barrier_meV_per_formula_unit": {"r²SCAN+rVV10": 403.2, "r²SCAN": 411.6, "PBEsol": 382.1, "LDA": 395.2, "HSE06": 408.7}, "polarisation_uC_per_cm2": {"r²SCAN+rVV10": 125.9, "r²SCAN": 125.3, "PBEsol": 125.7, "LDA": 128.3}, "steepest_slope_as_a_field_there_and_back_MV_per_cm": {"r²SCAN+rVV10": [40.5, 40.4], "r²SCAN": [40.7, 41.0], "PBEsol": [38.5, 38.5], "LDA": [40.1, 40.0]}, "reversed_state's_energy_meV_per_formula_unit": {"r²SCAN+rVV10": 1.5, "r²SCAN": 1.2, "PBEsol": 1.2, "LDA": 1.5}, "r²SCAN+rVV10": {"anions'_mean_travel_against_the_cations_A": 1.252, "effective_charge_of_an_anion_over_that_travel_e": -2.99, "images": {"charge_switched_uC_per_cm2": [0.0, 5.6, 14.8, 29.7, 53.1, 85.8, 125.6, 165.3, 198.1, 221.7, 236.7, 246.0, 251.8], "energy_meV_per_formula_unit": [0.0, 18.7, 72.9, 154.3, 256.8, 357.9, 403.5, 358.6, 258.8, 156.9, 75.4, 21.0, 1.5], "largest_force_left_eV_per_A": 0.04}}, "top": {"r²SCAN+rVV10": {"a_A": 3.357, "c_A": 4.63, "c_over_a": 1.379, "mean_u": 0.4997, "least_and_most_buckling_of_a_column_A": [-0.01, 0.03], "volume_per_cation_site_A3": 22.6, "by_element": {"Ga": {"coordination": 3.7, "bond_A": 1.962, "bader_charge_e": 1.68}, "Ca": {"coordination": 4.2, "bond_A": 2.259, "bader_charge_e": 1.43}, "N": {"coordination": 3.7, "bond_A": 1.967, "bader_charge_e": -1.7}}}, "gap_eV": {"r²SCAN+rVV10": 0.94, "HSE06": 1.63}}}}, "lowest_free_path_found": {"search": "PET-MAD relaxed 10 paths, towards 1 reversed state. The one that was kept, by its r²SCAN+rVV10 top, began as the route by the layered hexagonal structure, taken by single columns. It has 21 high summits in PET-MAD, of which r²SCAN+rVV10 refined 2.", "barrier_meV_per_formula_unit": {"r²SCAN+rVV10": 103.3, "r²SCAN": 98.0, "PBEsol": 96.9, "LDA": 103.9, "HSE06": 94.5}, "r²SCAN+rVV10": {"barrier_eV_per_cell": 4.96, "barrier_over_the_lowest_uniform_one": 0.26, "columns_at_the_top": {"under a fifth of the way": 10, "on their way": 2, "over four fifths of the way": 12}}, "top": {"r²SCAN+rVV10": {"a_A": 3.228, "c_A": 5.279, "c_over_a": 1.636, "mean_u": 0.5123, "least_and_most_buckling_of_a_column_A": [-0.71, 0.74], "volume_per_cation_site_A3": 23.81, "by_element": {"Ga": {"coordination": 3.9, "bond_A": 1.941, "bader_charge_e": 1.65}, "Ca": {"coordination": 3.6, "bond_A": 2.259, "bader_charge_e": 1.46}, "N": {"coordination": 3.8, "bond_A": 1.946, "bader_charge_e": -1.67}}}, "gap_eV": {"r²SCAN+rVV10": 1.33, "HSE06": 2.14}}}, "changes": {"from": "GaN, stress-free", "the barrier to uniform reversal by the layered hexagonal structure, in meV per formula unit": {"r²SCAN+rVV10": -87.0, "r²SCAN": -83.8, "PBEsol": -86.0, "LDA": -91.8, "HSE06": -81.0, "methods_agree_on_the_sign": "yes"}, "the barrier on the lowest free path found, in meV per formula unit": {"r²SCAN+rVV10": -22.9, "r²SCAN": -22.0, "PBEsol": -21.6, "LDA": -22.7, "HSE06": -21.9, "methods_agree_on_the_sign": "yes"}, "the polarisation that reverses by the layered hexagonal structure, in μC/cm²": {"r²SCAN+rVV10": -8.3, "r²SCAN": -8.2, "PBEsol": -8.0, "LDA": -8.3, "methods_agree_on_the_sign": "yes"}}, "r²SCAN+rVV10_structure_at_the_top_by_the_layered_hexagonal_structure": {"cell_A": [[10.072, 0.0, 0.0], [0.0, 11.63, 0.0], [0.0, 0.0, 9.26]], "fractional_positions": {"Ga": "0.0017 0.9992 0.9738; 0.1672 0.2509 0.9713; 0.0034 0.1670 0.2180; 0.1662 0.4184 0.2183; 0.9962 0.9994 0.4666; 0.1632 0.2573 0.4695; 0.0060 0.1622 0.7224; 0.1692 0.4171 0.7217; 0.9989 0.5005 0.9617; 0.1641 0.7505 0.9719; 0.0002 0.6652 0.2185; 0.1644 0.9140 0.2250; 0.9962 0.4998 0.4783; 0.1597 0.7442 0.4680; 0.9987 0.6682 0.7219; 0.1644 0.9149 0.7150; 0.3302 0.0011 0.9704; 0.4977 0.2483 0.9598; 0.3310 0.1689 0.2253; 0.4915 0.4073 0.2199; 0.5014 0.2547 0.4810; 0.3316 0.1671 0.7153; 0.3323 0.5001 0.9622; 0.4914 0.7518 0.9734; 0.3260 0.6647 0.2186; 0.4939 0.9205 0.2231; 0.3320 0.5002 0.4784; 0.4967 0.7453 0.4673; 0.3256 0.6689 0.7214; 0.4968 0.9185 0.7174; 0.6642 0.9973 0.9733; 0.8310 0.2434 0.9631; 0.6627 0.1654 0.2184; 0.8418 0.4043 0.2191; 0.6692 0.9969 0.4674; 0.8313 0.2421 0.4775; 0.6644 0.1577 0.7221; 0.8574 0.3998 0.7208; 0.6671 0.4958 0.0031; 0.8357 0.7515 0.9747; 0.8367 0.9227 0.2180; 0.6698 0.4960 0.4387; 0.8359 0.7528 0.4669; 0.6662 0.6945 0.7211; 0.8362 0.9210 0.7230", "Ca": "0.3311 0.0014 0.4699; 0.5277 0.4315 0.7214; 0.6642 0.6700 0.2190", "N": "0.0012 0.0041 0.2158; 0.1655 0.2527 0.2172; 0.0012 0.1665 0.4706; 0.1606 0.4217 0.4647; 0.0024 0.9997 0.7246; 0.1644 0.2531 0.7234; 0.9996 0.1674 0.9698; 0.1649 0.4181 0.9751; 0.9932 0.4971 0.2156; 0.1630 0.7453 0.2175; 0.9944 0.6613 0.4738; 0.1450 0.9040 0.4630; 0.0045 0.5004 0.7243; 0.1617 0.7513 0.7224; 0.9974 0.6651 0.9666; 0.1647 0.9147 0.9767; 0.3288 0.0040 0.2101; 0.4973 0.2454 0.2174; 0.3313 0.1904 0.4756; 0.5044 0.4211 0.4631; 0.3284 0.9992 0.7303; 0.5035 0.2406 0.7229; 0.3311 0.1687 0.9651; 0.5008 0.4179 0.9778; 0.3329 0.4997 0.2229; 0.4772 0.7587 0.2145; 0.3295 0.6664 0.4746; 0.5183 0.9044 0.4729; 0.3250 0.5046 0.7175; 0.4925 0.7520 0.7260; 0.3285 0.6649 0.9654; 0.4982 0.9170 0.9671; 0.6657 0.9987 0.2161; 0.8352 0.2456 0.2218; 0.6642 0.1641 0.4660; 0.8258 0.4142 0.5030; 0.6673 0.9956 0.7247; 0.8348 0.2374 0.7187; 0.6656 0.1650 0.9746; 0.8242 0.4152 0.9368; 0.6733 0.4760 0.2179; 0.8503 0.7609 0.2225; 0.6673 0.6563 0.4955; 0.8331 0.9182 0.4718; 0.8375 0.7561 0.7182; 0.6662 0.6587 0.9475; 0.8330 0.9167 0.9692"}}, "run_times": ["one route's r²SCAN+rVV10 relaxations and elastic bands in our DFT code, with starts and steps from PET-MAD (95 atoms): 2,364 s on 8 vCPUs (Intel Xeon).", "a search for paths with PET-MAD, and its r²SCAN+rVV10 saddles in our DFT code, 2 runs (95 atoms): 3,222 to 7,748 s each on 16 vCPUs (Intel Xeon).", "r²SCAN+rVV10 single points in our DFT code, with a search for lower electronic states and Bader charges (95 atoms): 4,086 s on 8 vCPUs (Intel Xeon).", "the phases, bands and saddle relaxed again in r²SCAN, in our DFT code, with steps from PET-MAD (95 atoms): 2,228 s on 8 vCPUs (Intel Xeon).", "r²SCAN single points in our DFT code, with a search for lower electronic states (95 atoms): 333 s on 8 vCPUs (AMD EPYC).", "the phases, bands and saddle relaxed again in PBEsol, in our DFT code, with steps from PET-MAD (95 atoms): 1,111 s on 8 vCPUs (Intel Xeon).", "PBEsol single points in our DFT code, with a search for lower electronic states (95 atoms): 389 s on 8 vCPUs (AMD EPYC 9755).", "the phases, bands and saddle relaxed again in LDA, in our DFT code, with steps from PET-MAD (95 atoms): 1,101 s on 8 vCPUs (Intel Xeon).", "LDA single points in our DFT code, with a search for lower electronic states (95 atoms): 609 s on 8 vCPUs (Intel Xeon).", "HSE06 single points in our DFT code, with a search for lower electronic states (95 atoms): 120 s on one H100.", "r²SCAN+rVV10 single points in our DFT code, with a search for lower electronic states and Berry phases (95 atoms): 661 s on 8 vCPUs (Intel Xeon).", "r²SCAN single points in our DFT code, with a search for lower electronic states and Berry phases (95 atoms): 161 s on 8 vCPUs (AMD EPYC).", "PBEsol single points in our DFT code, with a search for lower electronic states and Berry phases (95 atoms): 151 s on 8 vCPUs (AMD EPYC).", "LDA single points in our DFT code, with a search for lower electronic states and Berry phases (95 atoms): 519 s on 8 vCPUs (Intel Xeon)."]}